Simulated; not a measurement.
{"formula": "CuInS2", "space_group": "Pna2_1", "property": "lattice thermal conductivity", "of": {"temperature_K": 600}, "method": {"name": "the phonons' Boltzmann equation with three-phonon, four-phonon and isotope scattering, and wave-like tunnelling between branches, on forces from r²SCAN", "program": "The DFT code, phono3py 4.13 and FourPhonon 1.3, with our own scripts for the force constants", "known_error": "In our tests near 300 K, some in PBEsol, crystals that were too anharmonic for this method or had imaginary modes came out at 0.3 to 4 times the measured value."}, "notes": ["The crystal is taken as perfectly ordered, and any mixing of its elements on one kind of site, as in a solid solution, would usually lower the conductivity, and greatly if their masses differ widely.", "An element's sites are numbered in the order in which the structure lists them.", "Wavevectors q are in the reciprocal axes of the conventional cell.", "The remaining notes are on the crystal's structure and ground state.", "r²SCAN puts Cu's and Ag's filled d levels too high, so such a compound's gap is typically 0.6 to 1.1 eV too narrow, and can close."], "caution": "Some of these results are doubtful; see the notes after them.", "values": {"conductivity_W_per_m_K": null}, "structure": {"cell": {"a": 6.769, "b": 7.797, "c": 6.432}, "sites": [["Cu", "4a", 0.0839, 0.1255, 0], ["In", "4a", 0.0869, 0.624, 0.002], ["S", "4a", 0.0714, 0.1117, 0.6425], ["S", "4a", 0.0925, 0.6389, 0.6143]], "relaxed_in": "r²SCAN", "starting_structure": "a calculated one from the Open Quantum Materials Database"}, "ground_state": {"method": "r²SCAN", "program": "dft", "energy_above_hull_meV_per_atom": 0, "magnetic_order": "none"}, "notes_on_the_results": {"notes": ["The conductivity isn't settled, since in displacements as large as thermal motion's at 600 K the cubic forces are 31.8% of the harmonic ones, and we trust force constants of the lattice at rest only up to 30%. Its phonons' widths are on average 5.0% of their frequencies. The fitted force constants give no imaginary phonon.", "The solution itself came to 3.39 W/(m K), as a mean over directions. That and the figures below may be far off, and count as no values. In our tests, crystals that were too anharmonic mostly came out at 0.4 to 0.9 times their measured conductivities, but CuI at 4 times. The force constants were fitted to the forces in 86 randomly displaced supercells, with Born charges found by perturbation theory with r²SCAN.", "By direction, the solution came to 3.13 W/(m K) along a, 3.25 along b and 3.80 along c.", "The heat capacity is 1.91 MJ/(m³ K). In displacements as large as classical thermal motion's, the cubic forces are 32% of the harmonic ones. The strongest bonds set that figure, which says little of a loosely held atom. Over all the modes, most of which carry little heat, the phonons' widths are on average 5.0% of their frequencies, and would be 2.5% without four-phonon scattering. Four-phonon collisions make 33% of the scattering of those that carry the heat.", "Half of the heat is carried by phonons below 33 cm⁻¹, and nine tenths below 79, in a spectrum that reaches 337 and whose widest gap runs from 147 to 234. Half is carried by free paths of over 75 nm, in modes that hold 0.46% of the heat capacity. Half is carried by phonons that are faster than 2.1 km/s, and half by those that live longer than 29 ps. These medians follow whichever modes still carry the heat, so more scattering can raise them.", "By frequency, 36% of the heat is carried below 30 cm⁻¹, and from there, in steps of 10 cm⁻¹, the shares are 25, 16, 8, 4, 2, 3 and 3%, with 4% above 100. By branch, counted from the lowest at each wavevector, the first 6 carry 31, 30, 22, 2, 1 and 2%, and the other 42 together 12%.", "These are the 8 modes with the largest shares of the heat on this mesh of 441 wavevectors, each with its number of equivalent wavevectors, its frequency, speed and lifetime, and their joint share: branch 3 at q = (0, 1/7, 0), ×2, 29 cm⁻¹, 4.5 km/s, 68 ps, 4.3%; branch 3 at q = (0, 0, 1/9), ×2, 32 cm⁻¹, 5.3 km/s, 52 ps, 4.2%; branch 3 at q = (0, 1/7, 1/9), ×4, 40 cm⁻¹, 4.5 km/s, 29 ps, 3.1%; branch 2 at q = (1/7, 1/7, 1/9), ×8, 27 cm⁻¹, 2.5 km/s, 47 ps, 3.0%; branch 3 at q = (1/7, 0, 0), ×2, 33 cm⁻¹, 4.5 km/s, 37 ps, 2.8%; branch 1 at q = (1/7, 1/7, 1/9), ×8, 24 cm⁻¹, 2.1 km/s, 56 ps, 2.6%; branch 3 at q = (1/7, 0, 1/9), ×4, 42 cm⁻¹, 4.4 km/s, 22 ps, 2.5%; branch 2 at q = (1/7, 0, 1/9), ×4, 24 cm⁻¹, 2.7 km/s, 55 ps, 2.3%. The modes nearest Γ also stand for the longer waves that the mesh misses, so their shares, and those of the lowest frequencies, depend on the mesh. The four-phonon rates are sampled at random, so the lifetime and share of a mode that is scattered mostly that way can be far off.", "It would be 53% higher without four-phonon scattering, the same with one isotope of each element, and the same by relaxation times, which treat every collision as resisting the flow. Tunnelling between modes gives 6% of it, or 0.21 W/(m K), which is left out of the shares of the heat above. Our own correction for the longest sound waves, which phono3py's mesh samples poorly, gives 16% of the conductivity. In grains of 100 nm, whose walls scatter every phonon, it is 1.97 W/(m K), or 58% as much. That includes 0.21 W/(m K) of tunnelling, which was calculated again with the walls' scattering added to the modes' widths. Of the heat in those grains, tunnelling aside, half is carried below 43 cm⁻¹ and nine tenths below 94, and the lowest three branches carry 71%. With tunnelling, the conductivity within such a grain is 1.91 W/(m K) along a, 1.83 along b and 2.16 along c. Tunnelling isn't calculated again for the mean values without four-phonon scattering and with one isotope of each element, but is held at 0.21 W/(m K).", "By the fitted force constants, the lowest optical mode at Γ is 52 cm⁻¹, moving the atoms mostly along a, with 57% of its kinetic energy on In, 24% on Cu and 20% on S (12% on S1); and the lowest mode of the waves that double the cell, at q = (0, 0, 1/2), is 43 cm⁻¹, moving the atoms mostly along a, with 52% of its kinetic energy on In, 26% on Cu and 22% on S (11% on S1 and 11% on S2). A mode can be low because its atoms are heavy, so these shares needn't show which atom is held most loosely.", "At 600 K its phonons are strongly damped. Heat then also shifts their frequencies, which is left out, and can change the value by a third or more.", "A separate calculation of its harmonic spectrum, by frozen waves, found no imaginary mode at its own wavevectors."]}, "run_times": {"this_property": ["Drawing of randomly displaced supercells: 2 s on 4 vCPUs (AMD EPYC).", "r²SCAN single point, 90 runs: from 16 s (48 atoms, 32 k-points) to 2.5 min (80 atoms, 36 k-points) on 16 vCPUs, summing to 77 min.", "r²SCAN DFPT permittivity and Born charges with their ground state (16 atoms, 120 k-points, further k-points of its own for the field's response): 1.9 min on 16 vCPUs (Intel Xeon).", "phono3py and FourPhonon, phonon Boltzmann transport with three-phonon scattering and randomly sampled four-phonon processes, after a fit of force constants to given forces (16 atoms, 441 three-phonon q-points): 3.1 min on 16 vCPUs (AMD EPYC).", "Together these used 22 vCPU-hours."]}}